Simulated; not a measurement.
{"formula": "Rb2K3IO6", "space_group": "C2/m", "property": "band gap", "method": {"name": "HSE06, without phonons or spin–orbit coupling, but for the values that name the coupling", "program": "dft", "known_error": "In our tests on 150 semiconductors to which it gave 1 to 4 eV, HSE06 missed the measured gap by 0.3 eV on average, and was up to about 1 eV too narrow in ionic ones."}, "notes": ["The change that spin–orbit coupling makes to the gap is from HSE06 made self-consistent with it.", "Coordinates of k are in the reciprocal axes of the conventional cell."], "values": {"band_gap_eV": 3.55, "gap_type": "indirect", "valence_top_at": "zone-boundary point k = (0.5, 0.5, −0.5)", "conduction_bottom_at": "Γ", "least_direct_gap_eV": 3.59, "least_direct_gap_at": "Γ", "band_gap_with_spin_orbit_eV": 3.56, "least_direct_gap_with_spin_orbit_eV": 3.6}, "structure": {"cell": {"a": 6.498, "b": 11.068, "c": 6.478, "beta": 112.6}, "sites": [["Rb", "4g", 0, 0.3221, 0], ["K", "2a", 0, 0, 0], ["K", "4h", 0, 0.1651, 0.5], ["I", "2d", 0, 0.5, 0.5], ["O", "4i", 0.3272, 0, 0.6799], ["O", "8j", 0.1899, 0.3776, 0.6875]], "relaxed_in": "r²SCAN", "starting_structure": "a calculated one from the Open Quantum Materials Database"}, "ground_state": {"method": "r²SCAN", "program": "dft", "energy_above_hull_meV_per_atom": 0, "band_gap_eV": 2.48, "band_gap_with_spin_orbit_eV": 2.48, "magnetic_order": "none"}, "run_times": {"this_property": ["HSE06 single point with band energies, 2 runs (12 atoms): 12 s (3×3×3 k-mesh, bands at 1 k-point) and 20 s (48 k-points, bands at 3 k-points) on 16 vCPUs (Intel Xeon).", "HSE06+SOC single point with band energies (12 atoms, 3×3×3 k-mesh, bands at 1 k-point): 77 s on 16 vCPUs (Intel Xeon).", "Together these used 29 vCPU-minutes."]}}